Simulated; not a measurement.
{"formula": "K4U3NbO12", "space_group": "Im-3m", "property": "refractive index and optical absorption", "method": {"name": "r²SCAN+U by independent particles, moved to HSE06's gap, without excitons, local fields, phonons or spin–orbit coupling", "program": "dft", "known_error": "We have no test on magnets, and in our tests on 54 other crystals with direct gaps over 1.2 eV, it missed the refractive index measured below the gap by 3% on average."}, "notes": ["In a magnet one shift for all transitions is crude, and those within an ion's own shell, which colour many such crystals, are missing. With uranium, spin–orbit coupling could lower the edge by anything from almost nothing to about 1.2 eV, and no value from this spectrum is corrected for that. If p, d or f levels of uranium form a band edge, spin–orbit coupling mixes them, which can brighten a weak or forbidden transition, though not one that parity forbids. r²SCAN+U misplaces the f levels of uranium, so the transitions from or to them are unreliable.", "Spin–orbit coupling, which is left out, splits a partly filled f shell, and may change the gap and this spectrum markedly.", "The onsets share the error of HSE06's gap. We have no test on such magnets, and in our tests on four magnetic dioxides of actinides HSE06 missed the measured gap by 0.3 eV on average.", "The remaining notes are on the crystal's structure and ground state.", "The ground state's moments on uranium are the spins alone, without the orbital moments that spin–orbit coupling brings. The real moments on uranium, and their order, may be quite different, or they may vanish.", "In our tests on UO₂, CeO₂ and CeF₃, the gap in r²SCAN+U was about 1 to 3 eV too narrow (against the measured gaps in Chen and Kaltsoyannis, J. Phys. Chem. C 126, 11426, 2022; Lukens et al., Chemical Science, 2023; and Itoh et al., Journal of Luminescence, 2009).", "With spin–orbit coupling a gap in r²SCAN+U is usually too narrow, so it needn't be nearer the real one than the gap without.", "r²SCAN+U can choose the wrong magnetic order, or give one to a crystal that really has none."], "caution": "The crystal's structure or ground state is in some doubt; see the notes after the results.", "structure": {"cell": {"a": 8.464}, "sites": [["K", "8c", 0.25, 0.25, 0.25], ["U", "6b", 0, 0.5, 0.5], ["Nb", "2a", 0, 0, 0], ["O", "12d", 0.25, 0, 0.5], ["O", "12e", 0.2391, 0, 0]], "relaxed_in": "r²SCAN+U (U = 1 eV on uranium)", "starting_structure": "a calculated one from the Alexandria database"}, "values": {"refractive_index_at_long_wavelengths": 2.06, "electronic_permittivity": 4.25, "refractive_index_at_589_nm": 2.12, "abbe_number": 24, "onset_of_direct_absorption_at_1_per_μm_eV": 4.74, "onset_above_band_gap_eV": 1.13, "onset_of_direct_absorption_at_10_per_μm_eV": 4.82, "direct_absorption_at_589_nm_per_μm": 0, "efficiency_of_an_ideal_solar_cell_0.5_μm_thick_by_direct_absorption_percent": 0.1}, "ground_state": {"method": "r²SCAN+U", "program": "dft", "energy_above_hull_meV_per_atom": 22, "magnetic_order": "antiferromagnetic"}, "notes_on_the_results": {"notes": ["Every transition is moved up by 1.15 eV, which makes the least direct gap 3.61 eV, as in HSE06. That is also its band gap. The calculated cell, of 40 atoms, is nearly 8 copies of a smaller one, whose bands it folds together, so the least direct gap here may be an indirect gap of that smaller cell.", "The transition across r²SCAN+U's least direct gap is forbidden or nearly so: its Kane energy 2|p|²/m is under 0.01 eV. The first transition at that point whose mean Kane energy is 1 eV or more lies 1.63 eV higher.", "Direct absorption that is under 1 per μm, but can still matter in a thick piece, begins at the least direct gap of 3.61 eV.", "Up to 11 eV, the mean ε₂, smoothed by 0.1 eV, has peaks of 6.9 at 5.3 eV, 4.5 at 6.7 eV, 4.4 at 7.3 eV and 4.4 at 10.5 eV.", "The remaining notes are on the crystal's structure and ground state.", "The ground state's band edges weren't searched for again with spin–orbit coupling, so its gap with that may be too wide."]}, "run_times": {"this_property": ["HSE06 single point with band energies, 2 runs (40 atoms, 3×3×3 k-mesh, bands at 4 k-points, spin-polarised): 7.4 to 9.1 min each on 32 vCPUs (Intel Xeon).", "PBEsol+U single point, 2 runs (40 atoms, 4 k-points, spin-polarised): 38 to 42 s each on 4 vCPUs (Intel Xeon).", "PBEsol+U search for the lowest filling of the orbitals (40 atoms, 4 k-points, spin-polarised, light settings): 88 s on 4 vCPUs (Intel Xeon).", "r²SCAN+U single point with independent-particle optics, 2 runs (40 atoms, 108 k-points, spin-polarised): 44 s (1 k-point for the optics, 140 empty bands) and 35 min (208 empty bands, k·p interpolation between the k-points) on 16 vCPUs (Intel Xeon).", "Together these used 18 vCPU-hours."]}}